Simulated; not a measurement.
{"formula": "AgHg2InTe4", "space_group": "I-42m", "property": "relaxed structure and formation energy", "method": {"name": "r²SCAN+rVV10", "program": "dft", "known_error": "On compounds with a large volume per atom in our tests, it missed measured formation enthalpies by 0.06 eV per atom and volumes by 1.7% on average. Its competing phases and elements may have used any of our builds. Put on one zero, their energies agreed within 0.13 meV per atom in nine of ten, but about one magnetic run in fifty ended in another state."}, "notes": ["A learned potential took the relaxation's first steps, and DFT finished it. No distortion of lower symmetry was looked for, except any that an order of spins or orbitals brings, so the crystal may be unstable against one.", "The hull is built from a list of measured and predicted phases of these elements, in the same method. Most of those were relaxed by a learned potential and then loosely by DFT, which in a few left the potential's cell as it was.", "In our tests the cohesive energies of 22 transition metals missed by 0.4 eV per atom on average, and a compound carries its elements' errors in proportion.", "Our list of phases has no other structure of this formula, so none was compared.", "r²SCAN+rVV10 puts Cu's and Ag's filled d levels too high, so such a compound's gap is typically 0.6 to 1.1 eV too narrow, and can close."], "caution": "Some of these results are doubtful; see the notes after them.", "values": {"formation_energy_eV_per_atom": -0.243, "energy_above_hull_meV_per_atom": 1, "cohesive_energy_eV_per_atom": 2.41, "band_gap_eV": 0.05, "gap_is_direct": true, "least_direct_gap_eV": 0.05, "density_g_per_cm3": 6.91, "volume_Å3_per_atom": 34.08, "magnetic_order": "none", "formation_energy_with_spin_orbit_eV_per_atom": -0.249, "band_gap_with_spin_orbit_eV": 0.0, "states_at_fermi_level_with_spin_orbit_per_eV_per_atom": 0.008, "dimensions_of_bonding": 3, "is_polar": false, "nearest_neighbours_Å": {"Ag–Te": 2.77, "In–Te": 2.81, "Hg–Te": 2.83}, "neighbours": {"Ag": "4 Te at 2.77 Å [AgTe₄ tetrahedron]", "Hg": "4 Te at 2.83 Å [HgTe₄ tetrahedron]", "In": "4 Te at 2.81 Å [InTe₄ tetrahedron]", "Te": "1 Ag at 2.77 Å, 1 In at 2.81 Å and 2 Hg at 2.83 Å"}, "lowest_mixture_of_other_formulas": [{"formula": "Hg5In2Te8", "space_group": "I-4m2", "share_of_atoms": 0.75, "formation_energy_eV_per_atom": -0.266, "structure_is_from": "the Materials Project"}, {"formula": "Ag2Te", "space_group": "P2_1/c", "share_of_atoms": 0.15, "formation_energy_eV_per_atom": -0.081, "structure_is_from": "the Materials Project"}, {"formula": "AgInTe2", "space_group": "I-42d", "share_of_atoms": 0.1, "formation_energy_eV_per_atom": -0.325, "structure_is_from": "the Materials Project"}], "energy_above_that_mixture_meV_per_atom": 1}, "structure": {"cell": {"a": 6.5, "c": 12.903}, "sites": [["Ag", "2a", 0, 0, 0], ["Hg", "4d", 0, 0.5, 0.25], ["In", "2b", 0, 0, 0.5], ["Te", "8i", 0.2475, 0.2475, 0.1223]], "relaxed_in": "r²SCAN+rVV10", "before_relaxation": {"source": "a calculated one, made by putting other elements into a structure from the Materials Project or the Crystallography Open Database and relaxing it with the learned potential PET-OMat", "space_group": "I-42m", "cell": {"a": 6.614, "c": 13.155}, "sites": [["Ag", "2a", 0, 0, 0], ["Hg", "4d", 0, 0.5, 0.25], ["In", "2b", 0, 0, 0.5], ["Te", "8i", 0.2471, 0.2471, 0.1219]]}}, "notes_on_the_results": {"notes": ["The values with spin–orbit coupling rest on a further run, with no atom moved. All the others leave it out. The states at the Fermi level that it has with the coupling are averaged over about 0.1 eV, and the mesh of k-points doesn't resolve so few.", "With a gap as narrow as this crystal's, r²SCAN+rVV10 can put the wrong valley lowest, as it does in Ge.", "Through its 4 Te, Ag shares corners with 8 Hg and 4 In. Through its 4 Te, Hg shares corners with 4 Ag, 4 Hg (Hg–Te–Hg 109°) and 4 In. Through its 4 Te, In shares corners with 4 Ag and 8 Hg.", "The formation energy is relative to fcc Ag, solid Hg, fcc In and trigonal Te.", "The relaxed crystal is itself among the listed phases, one from Alexandria.", "No lower state came from starting with parallel spins.", "The band gap is direct, at Γ.", "With spin–orbit coupling any gap is at most 0.03 eV."]}, "run_times": {"relaxation_and_ground_state": ["The learned potential PET-MAD, first guess at the structure, which DFT may not use (8 atoms): 17 s on 4 vCPUs (AMD EPYC).", "r²SCAN+rVV10 single point, 6 runs (8 atoms): from 13 s (147 k-points, light settings) to 29 s (392 k-points) on 4 vCPUs (AMD EPYC), summing to 1.8 min.", "r²SCAN+rVV10 relaxation (8 atoms, 147 k-points, 4 steps): 10 s on 16 vCPUs (AMD EPYC).", "r²SCAN+rVV10 single point with band energies (8 atoms, 200 k-points, bands at 90 k-points): 15 s on 16 vCPUs (AMD EPYC).", "r²SCAN+rVV10 single point with band energies, 3 runs (8 atoms, 200 k-points, bands at 3 k-points): 16 to 19 s each on 4 vCPUs (AMD EPYC), summing to 52 s.", "r²SCAN+rVV10+SOC single point with band energies (8 atoms, 5×5×5 k-mesh, bands at 7 k-points): 14 s on 16 vCPUs (AMD EPYC).", "r²SCAN+rVV10+SOC single point with density of states (8 atoms, 75 k-points, 600-point k-mesh for the density of states): 81 s on 16 vCPUs (AMD EPYC).", "Together these used 44 vCPU-minutes."]}}